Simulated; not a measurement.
{"formula": "TlAg2OsCl8", "space_group": "P-1", "property": "magnetic ordering temperature, exchange couplings and magnons", "method": {"name": "r²SCAN+rVV10 fit to collinear orders' energies, with a classical Monte Carlo", "program": "The DFT code and UppASD 6.0.2", "known_error": "On insulators in our tests, it came within a quarter of the measured ordering temperature for 8 of 17, and was mostly too high."}, "notes": ["The couplings are from the energies of collinear orders, with the relaxed crystal held. 14 runs were made, in cells of up to 24 atoms. The k-meshes have 72 to 84 points.", "The Curie–Weiss temperature is much rougher than an ordering temperature, and can have the wrong sign where couplings compete.", "A coupling's neighbours are the number of such pairs that an atom of its first site has, on average.", "With the same couplings, quantum spins S would have mean-field and Curie–Weiss temperatures (S + 1)/S times as large as these classical ones.", "The values leave out spin–orbit coupling.", "The remaining notes are on the crystal's structure and ground state.", "Without a U, the gap in r²SCAN+rVV10 of a compound with moments on an open d shell can be several times too narrow.", "The magnetic orders were compared without spin–orbit coupling, which is strong on Os, and can change which is lowest.", "r²SCAN+rVV10 can choose the wrong magnetic order, or give one to a crystal that really has none."], "caution": "Some of these results are doubtful; see the notes after them.", "structure": {"cell": {"a": 6.338, "b": 6.204, "c": 8.432, "alpha": 118.2, "beta": 90.23, "gamma": 95.45}, "sites": [["Tl", "1a", 0, 0, 0], ["Ag", "2i", 0.4764, 0.7482, 0.2188], ["Os", "1b", 0, 0, 0.5], ["Cl", "2i", -0.0085, 0.6717, 0.2107], ["Cl", "2i", 0.1688, 0.7793, 0.6082], ["Cl", "2i", 0.3246, 0.1596, 0.4524], ["Cl", "2i", 0.4708, 0.2906, 0.0929]], "relaxed_in": "r²SCAN+rVV10", "starting_structure": "a calculated one from the Alexandria database"}, "values": {"neel_temperature_K": 99, "mean_field_temperature_K": 137, "curie_weiss_temperature_K": -102, "model_keeps_the_order": true, "magnon_bandwidth_meV": 27, "fastest_magnon_speed_km_per_s": 15, "slowest_magnon_speed_km_per_s": 11, "mean_spins_with_what_they_induce_μB": {"Os": 3.0}, "chief_couplings": [{"pair": "Os–Os", "distance_Å": 6.2, "neighbours": 2, "spins": "opposed", "J_meV": -4.8}, {"pair": "Os–Os", "distance_Å": 6.34, "neighbours": 2, "spins": "opposed", "J_meV": -8.4}, {"pair": "Os–Os", "distance_Å": 7.76, "neighbours": 2, "spins": "parallel", "J_meV": 2.2}, {"pair": "Os–Os", "distance_Å": 8.43, "neighbours": 2, "spins": "opposed", "J_meV": -2.2}]}, "ground_state": {"method": "r²SCAN+rVV10", "program": "dft", "energy_above_hull_meV_per_atom": 49, "magnetic_order": "antiferromagnetic"}, "notes_on_the_results": {"notes": ["They are fitted to E = −Σ J e·e over pairs of unit vectors, so a positive J favours parallel spins. There are 5 couplings, out to 8.4 Å, which take in those of longer bonds. Of the couplings, 1 is too small to tell from none, and taken as none. The fit misses the energies by 0.85 meV per spin, where those energies span 31 meV per spin. So large a misfit could hide weak couplings that matter, so the results are rough. In this method it is a metal, whose couplings can reach much further than these cells show, so the fit is rougher than an insulator's.", "All of one atom's couplings add up to: Os +35.3 meV. In such a sum each counts as positive where it favours this order. In the model, parallel spins lie 31 meV per spin above this order, with the structure held.", "In the model this order is stable against every small turn, so no spiral, canting or other order lies lower.", "The magnons are from linear spin-wave theory without anisotropy. The higher magnons would be broadened by the electrons' spin flips.", "The remaining notes are on the crystal's structure and ground state.", "The crystal's relaxation moved far from the starting structure."]}, "run_times": {"this_property": ["r²SCAN+rVV10 single point, 14 runs (24 atoms, spin-polarised): from 18 s (72 k-points) to 1.8 min (84 k-points) on 16 vCPUs, summing to 12 min.", "UppASD, classical Heisenberg Monte Carlo temperature scan with the model's ground state and spin waves (2 spins and 8 couplings per cell, supercells of some thousands of spins): 22 s on 16 vCPUs (AMD EPYC).", "Together these used 3.4 vCPU-hours."]}}